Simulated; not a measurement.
{"formula": "Ca2Rh3O8", "space_group": "C2/m", "property": "magnetocrystalline anisotropy and orbital moments", "method": {"name": "r²SCAN with spin–orbit coupling, by second variation with a local stand-in for r²SCAN's exchange–correlation kernel in the spins' response", "program": "dft", "known_error": "Our tests hardly cover such a crystal, and so don't give its error."}, "notes": ["Orbital moments are means over a site's atoms, within atomic spheres, in second variation, and positive where parallel to the atom's spin.", "With 4d and 5d ions we have set three insulators against measurements, whose sizes are uncertain by a factor of two or three. For SrRu₂O₆ and NaOsO₃ r²SCAN gave the measured easy axis, but a smaller size, by up to about five times, or fifteen with canting left out. For (NH₄)₂ReF₆, with rubidium standing in for its ammonium, it gave about twice the size that a powder's susceptibility suggests, and the other sign.", "The finest k-mesh has 480 points, with 180 empty bands and a smearing of 0.05 eV.", "The anisotropy is for 0 K, and includes the dipolar energy. We haven't tested the orbital moments against measurements.", "The remaining notes are on the crystal's structure and ground state.", "r²SCAN can choose the wrong magnetic order, or give one to a crystal that really has none."], "caution": "Some of these results are doubtful; see the notes after them.", "values": {"anisotropy_constant_MJ_per_m3": 3.43, "anisotropy_energy_meV_per_magnetic_atom": 1.2, "easy_axis": "[0.26 −0.25 1]", "hard_axis": "[−0.36 1 0.63]", "direction_is_clear_of_the_known_error": null, "orbital_moments_μB": {"spins along [0.26 −0.25 1]": {"Rh1": -0.007, "Rh2": 0.081, "O2": 0.002, "O3": 0.008}, "spins along [0.70 1 0.05]": {"Rh1": 0.054, "Rh2": 0.027, "O2": 0.017, "O3": 0.003}}}, "structure": {"cell": {"a": 10.984, "b": 6.149, "c": 5.197, "beta": 110.42}, "sites": [["Ca", "4i", 0.2751, 0, 0.8369], ["Rh", "2a", 0, 0, 0], ["Rh", "4h", 0, 0.2564, 0.5], ["O", "4i", 0.0999, 0, 0.4137], ["O", "4i", 0.3992, 0, 0.5564], ["O", "8j", 0.1052, 0.2226, 0.8966]], "relaxed_in": "r²SCAN", "starting_structure": "a calculated one from the Alexandria database"}, "ground_state": {"method": "r²SCAN", "program": "dft", "energy_above_hull_meV_per_atom": 17, "magnetic_order": "antiferromagnetic"}, "notes_on_the_results": {"notes": ["In the calculated order, spins are parallel out to 3.00 Å, and opposed in half of the Rh1–Rh2 pairs at 3.04 Å and in all of the Rh2–Rh2 pairs at 3.15 Å. An element's sites are numbered as they come in the structure. The real crystal's pattern can be another.", "These values may be far off, even in sign, since it is an insulator whose Rh has 3 of one spin's d orbitals, and 2 of the other's, over 80% full. In a 4d or 5d ion with four d electrons, spin–orbit coupling may really cancel the moment.", "Spin–orbit coupling is added to the collinear state by second variation. In r²SCAN the spin moments within atomic spheres are Rh1 ±0.43; Rh2 ±0.46; O2 ±0.25; O3 ±0.12 and 0.00 μB. Without spin–orbit coupling, and on a rough k-mesh, the gap is about 0.4 eV.", "The easiest direction comes out as [0.26 −0.25 1]. Spins along [0.70 1 0.05] cost 1.17 meV per magnetic atom more, and along [−0.36 1 0.63], the hardest, 1.34. The barrier between the first two is K = 3.43 MJ/m³, to within about 0.01 from the k-points and their smearing. The order has less symmetry than the crystal, and this is for the domain whose spins are reversed by the shortest step along [1 −1 0] and kept by that along [110].", "In meV per magnetic atom, the energy along [0.70 1 0.05] less that along [0.26 −0.25 1] is made of +1.17 from spin–orbit coupling in second variation and +0.00 from the dipolar fields of every atom's moment, an anion's too (without a sample's shape). Half the change in each element's spin–orbit energy is Ca +0.00, Rh +1.29, O +0.02. That splits what two elements cause together equally between them, and would add up to the first part if second order were exact.", "The DFT code's own check of how the spins respond is poor here, so second variation may be far off a self-consistent result.", "The remaining notes are on the crystal's structure and ground state.", "In its magnetic order, a distortion strains the crystal by up to 0.3% and shifts atoms by up to 0.01 Å, which is averaged out in the structure that is given.", "Without a U, the gap in r²SCAN of a compound with moments on an open d shell can be several times too narrow.", "The ground state leaves out spin–orbit coupling, which is strong on Rh, and can change or remove the moments, and with them the order and any gap."]}, "run_times": {"this_property": ["r²SCAN single point with force-theorem magnetic anisotropy, 2 runs (26 atoms, 60 k-points, spin-polarised): 69 s and 5.9 min (480-point k-mesh for the non-self-consistent bands) on 16 vCPUs (AMD EPYC).", "pymatgen, Ewald sums of magnetic dipoles: 1 s on 4 vCPUs (AMD EPYC).", "Together these used 1.9 vCPU-hours."]}}